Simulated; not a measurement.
{"title": "The resistivity that dilute Ge adds to CoSi2", "method": "Plane-wave PAW DFT in our DFT code, at 570 eV with a Fermi–Dirac smearing of 0.1 eV. In a small cell of 81 sites, r²SCAN relaxed each defect from one or more shaken starts with no symmetry, and the lowest end was searched for lower electronic and magnetic states in each functional but LAK, which is run without spin, and only where r²SCAN finds no moment. A moment that gains under 0.01 eV is dropped. That form, and up to two within 0.2 eV of it, were then relaxed with their symmetry held in a large cell of 192 sites at the crystal's own lattice, which chose between them. The resistivity is that of a lone defect in the infinite metal, to all orders in the large cell's self-consistent potential (on 4×4×4 k-points), and is averaged over its equivalent sites and orientations. One at.% is one defect for each 100 of the crystal's atoms. Between the sites, a separate search in that small cell began from the host's own relaxed interstitials, with the guest in the place of a neighbouring host atom. Up to five of its lowest new ends were further starts, and were ranked in the large cell too. One is taken if it's lower by about 0.02 eV or more. PBEsol, RPBE and LAK take the same structure, scaled to their own volume of the crystal. It's the cold, dilute limit, with no phonons, clusters or Kondo effect, and with no spin–orbit coupling unless that is named.", "our tests": "In our r²SCAN tests on about ten symmetric defects in six good metals, a denser mesh or a smearing of 0.04 eV changed the resistivity by at most 2%, and a cell of half the size by at most 4% (or 5% for one very weak scatterer). On 28 impurities' places, about twice as many fresh starts of the same kinds found nothing lower by more than about 0.01 eV, but other kinds of start often did. The functionals' spread is no bound on the error. Every guest between the sites also had a separate search, which began with it in a host atom's place. That found a lower form for about one in twelve, all in compounds, and their records give that form or tell of it. About half of all the guests between the sites also had a wider search in VASP, which led to a form lower than ours for about 4% of them, so some of the rest probably have one too. Where H, B, C, N, O, F, P, S, Cl or Ar stands for a host atom, it was also searched from farther off that site. That found a lower form or pair at about one site in five, as their records say. Other guests had that search only in a few roomy hosts. About 600 of the searched sites also had a wider search in VASP, which led to a still lower form or pair at about 4% of them, so some of the rest probably have one too.", "lab check": "This method passed its lab check on elemental metals. The main method differed from the measured residual resistivities of 67 solutes and vacancies, in 12 elemental metals, by 30% on average, where our limit for passing is 35%. The 6 vacancies were off by a factor of 1.6 on average (5 too high), and the 12 solutes in cobalt by a factor of 1.6 on average (11 too low). The worst was a magnetic solute, too low by a factor of 4.9 in r²SCAN, but within a quarter in three other functionals. The main method differed from 6 less certain values, among them Ru's only two, by a factor of 2.3 on average. We found no measurement for Rh, Ir or a compound.", "host": {"formula": "CoSi2", "structure": "fluorite", "space group": "Fm-3m (225)", "a, b and c in r²SCAN, Å": [5.316, 5.316, 5.316]}, "defects": [{"defect": "Ge as an extra atom that has pushed Co off its site", "the added resistivity in the dilute limit, in µΩ·cm per at.%, as a mean over directions": {"r²SCAN": 16.3, "PBEsol": 16.2, "RPBE": 16.6, "LAK": 16.5}, "the methods' range, as % of their mean": 2, "that resistivity from the small cell, in r²SCAN": {"relaxed": 17.0}, "the relaxed defect, in r²SCAN": {"nearest atoms' distances from it, Å (and those of their sites in the perfect crystal)": ["1 Co at 2.39 (0.06)", "4 Si at 2.47 (2.27)", "4 Si at 2.63 (2.34)"], "largest move of a host atom, Å": 2.32, "its distance from the nearest site, which is Co's, Å": 0.06, "host atoms that moved over 1 Å": ["Co by 2.32 Å, to 2.13 Å from the nearest site, which is Si's"], "swelling of the crystal at a fixed number of sites, Å³, from the stress": 15.1, "Bader charge, e": -0.69, "host atoms' median Bader charges, e": {"Co": -1.17, "Si": 0.59}}, "search": {"starts": 3, "of which ended in this form": 1, "next lowest ends, in r²SCAN": [{"eV higher, in the large cell": 0.1, "nearest atoms": {"Co": 3, "Si": 7}, "shortest distance, Å": 2.31}, {"eV higher, in the large cell": 1.87, "nearest atoms": {"Co": 6, "Si": 8}, "shortest distance, Å": 2.42}]}, "doubts": ["Some of these results are doubtful; see the notes after them."], "notes_on_the_results": {"doubts": ["A host atom has moved 2.32 Å from its site, so the method is less reliable for it.", "In r²SCAN it lies 0.4 eV above two separate defects, Ge on the Co site and an extra Co atom, so it's probably only metastable against parting into those."]}}, {"defect": "Ge on the Co site", "the added resistivity in the dilute limit, in µΩ·cm per at.%, as a mean over directions": {"r²SCAN": 5.8, "PBEsol": 5.76, "RPBE": 5.91, "LAK": 5.95}, "the methods' range, as % of their mean": 3, "that resistivity from the small cell, in r²SCAN": {"relaxed": 5.92, "with the host's atoms left on their sites": 11.1}, "the relaxed defect, in r²SCAN": {"nearest atoms' distances from it, Å (and those of their sites in the perfect crystal)": ["8 Si at 2.50 (2.30)"], "largest move of a host atom, Å": 0.2, "swelling of the crystal at a fixed number of sites, Å³, from the stress": 10.7, "Bader charge, e": -0.9, "host atoms' median Bader charges, e": {"Co": -1.17, "Si": 0.58}}, "search": {"starts": 1}}, {"defect": "Ge on the Si site", "the added resistivity in the dilute limit, in µΩ·cm per at.%, as a mean over directions": {"r²SCAN": 0.161, "PBEsol": 0.158, "RPBE": 0.165, "LAK": 0.155}, "the methods' range, as % of their mean": 6, "that resistivity from the small cell, in r²SCAN": {"relaxed": 0.164, "with the host's atoms left on their sites": 0.059}, "the relaxed defect, in r²SCAN": {"nearest atoms' distances from it, Å (and those of their sites in the perfect crystal)": ["4 Co at 2.34 (2.30)", "6 Si at 2.69 (2.66)"], "largest move of a host atom, Å": 0.03, "swelling of the crystal at a fixed number of sites, Å³, from the stress": 2.9, "Bader charge, e": 0.2, "host atoms' median Bader charges, e": {"Co": -1.16, "Si": 0.58}}, "search": {"starts": 1}}], "where it sits": {"about": "Each place's energy over the lowest one's, in eV, with any host atom that it replaces returned to the crystal. Vibrations are left out, and this doesn't say how much dissolves. The energies depend on the host's chemical potentials, and are given at the two outer bounds, where one of its own point defects costs nothing. A compound that forms a second phase first can stop an eV or more short of either. A functional is left out if those defects lack it, or if in it they would form by themselves. A place that is lowest at both bounds is lowest at any composition, and otherwise these don't settle it.", "at the bound that is rich in Co": {"as an extra atom that has pushed Co off its site": {"r²SCAN": 1.57, "PBEsol": 1.39, "RPBE": 1.46}, "on the Co site": {"r²SCAN": 1.19, "PBEsol": 1.08, "RPBE": 1.21}, "on the Si site": {"r²SCAN": 0.0, "PBEsol": 0.0, "RPBE": 0.0}}, "at the bound that is rich in Si": {"as an extra atom that has pushed Co off its site": {"r²SCAN": 1.32, "PBEsol": 1.17, "RPBE": 1.15}, "on the Co site": {"r²SCAN": 0.0, "PBEsol": 0.0, "RPBE": 0.0}, "on the Si site": {"r²SCAN": 0.22, "PBEsol": 0.21, "RPBE": 0.14}}, "halfway between those": {"as an extra atom that has pushed Co off its site": {"r²SCAN": 1.34, "PBEsol": 1.18, "RPBE": 1.23}, "on the Co site": {"r²SCAN": 0.49, "PBEsol": 0.44, "RPBE": 0.54}, "on the Si site": {"r²SCAN": 0.0, "PBEsol": 0.0, "RPBE": 0.0}}}, "series": ["The resistivity of Ge between the sites in conductors for wiring", "The resistivity of foreign atoms between the sites of CoSi2", "The resistivity of Ge in place of an atom in conductors for wiring", "The resistivity of foreign atoms on the Co site of CoSi2", "The resistivity of foreign atoms on the Si site of CoSi2"], "structures, in r²SCAN": {"crystal": {"primitive vectors, Å": [[0.0, 2.658, 2.658], [2.658, 0.0, 2.658], [2.658, 2.658, 0.0]], "atoms, Å": ["Co 0 0 0", "Si 1.329 1.329 1.329", "Si 3.987 3.987 3.987"], "supercell, in primitive vectors": [[4, 0, 0], [0, 4, 0], [0, 0, 4]]}, "Ge as an extra atom that has pushed Co off its site": {"place in the crystal, Å": [2.658, 2.658, -0.065], "nearest atoms, from there": ["Ge 0 0 0", "Co 0 0 2.385", "Si -1.452 1.452 -1.371", "Si 1.452 -1.452 -1.371", "Si -1.452 -1.452 -1.371", "Si 1.452 1.452 -1.371", "Si -1.528 -1.528 1.498", "Si 1.528 1.528 1.498", "Si -1.528 1.528 1.498", "Si 1.528 -1.528 1.498", "Co -2.658 0 -2.593", "Co 0 2.658 -2.593", "Co 0 -2.658 -2.593", "Co 2.658 0 -2.593", "Co 0 -2.599 2.744", "Co 2.599 0 2.744", "Co -2.599 0 2.744", "Co 0 2.599 2.744", "Co -2.678 -2.678 0.052", "Co 2.678 2.678 0.052", "Co -2.678 2.678 0.052", "Co 2.678 -2.678 0.052", "Si 1.33 -1.33 -3.954", "Si -1.33 1.33 -3.954", "Si -1.33 -1.33 -3.954", "Si 1.33 1.33 -3.954"]}, "Ge on the Co site": {"place in the crystal, Å": [0.0, 0.0, 0.0], "nearest atoms, from there": ["Ge 0 0 0", "Si 1.444 1.444 1.444", "Si -1.444 -1.444 1.444", "Si -1.444 1.444 -1.444", "Si -1.444 1.444 1.444", "Si 1.444 -1.444 -1.444", "Si 1.444 -1.444 1.444", "Si 1.444 1.444 -1.444", "Si -1.444 -1.444 -1.444", "Co 2.658 2.658 0", "Co -2.658 -2.658 0", "Co 2.658 0 2.658", "Co 0 -2.658 2.658", "Co -2.658 0 -2.658", "Co 0 2.658 -2.658", "Co 0 2.658 2.658", "Co -2.658 0 2.658", "Co -2.658 2.658 0", "Co 0 -2.658 -2.658", "Co 2.658 0 -2.658", "Co 2.658 -2.658 0"]}, "Ge on the Si site": {"place in the crystal, Å": [1.329, 1.329, 1.329], "nearest atoms, from there": ["Ge 0 0 0", "Co -1.349 -1.349 -1.349", "Co 1.349 1.349 -1.349", "Co 1.349 -1.349 1.349", "Co -1.349 1.349 1.349", "Si 0 0 2.687", "Si 0 2.687 0", "Si -2.687 0 0", "Si 2.687 0 0", "Si 0 -2.687 0", "Si 0 0 -2.687", "Si 2.662 2.662 0.001", "Si -2.662 -2.662 0.001", "Si 2.662 0.001 2.662", "Si -0.001 -2.662 2.662", "Si -2.662 0.001 -2.662", "Si -0.001 2.662 -2.662", "Si 0.001 2.662 2.662", "Si -2.662 -0.001 2.662", "Si -2.662 2.662 -0.001", "Si 0.001 -2.662 -2.662", "Si 2.662 -0.001 -2.662", "Si 2.662 -2.662 -0.001"]}}, "run_times": ["r²SCAN relaxation of the perfect crystal in our DFT code (3 atoms): 4 s on 8 vCPUs (AMD EPYC).", "r²SCAN relaxations from several starts, without symmetry, in our DFT code, 5 runs (81 to 82 atoms): 361 to 552 s each on 16 vCPUs (AMD EPYC).", "r²SCAN relaxation in our DFT code, 5 runs (192 to 193 atoms): 44 to 364 s each on 16 vCPUs (AMD EPYC, Intel Xeon 6975P-C).", "r²SCAN search for lower electronic states in our DFT code, 3 runs (81 to 82 atoms): 250 to 970 s each on 16 vCPUs (AMD EPYC, Intel Xeon Platinum 8488C).", "PBEsol stresses of the perfect crystal, for its volume, in our DFT code (3 atoms): 7 s on 8 vCPUs (AMD EPYC).", "PBEsol search for lower electronic states in our DFT code, 3 runs (81 to 82 atoms): 143 to 309 s each on 16 vCPUs (AMD EPYC, Intel Xeon 6975P-C).", "RPBE stresses of the perfect crystal, for its volume, in our DFT code (3 atoms): 8 s on 8 vCPUs (AMD EPYC).", "RPBE search for lower electronic states in our DFT code, 3 runs (81 to 82 atoms): 141 to 206 s each on 16 vCPUs (AMD EPYC, Intel Xeon).", "r²SCAN residual resistivity in our DFT code, 8 runs (81 to 193 atoms): 35 to 523 s each on 16 vCPUs (AMD EPYC, AMD EPYC 9755).", "PBEsol residual resistivity in our DFT code, 3 runs (192 to 193 atoms): 154 to 460 s each on 16 vCPUs (AMD EPYC, Intel Xeon 6975P-C).", "RPBE residual resistivity in our DFT code, 3 runs (192 to 193 atoms): 200 to 445 s each on 16 vCPUs (AMD EPYC, AMD EPYC 9755).", "LAK stresses of the perfect crystal, for its volume, in our DFT code (3 atoms): 12 s on 8 vCPUs (AMD EPYC).", "LAK residual resistivity in our DFT code, 3 runs (192 to 193 atoms): 223 to 336 s each on 16 vCPUs (AMD EPYC).", "r²SCAN single point on the perfect supercell in our DFT code, 2 runs (81 to 192 atoms): 10 to 18 s each on 16 vCPUs (AMD EPYC).", "PBEsol single point on the perfect supercell in our DFT code (192 atoms): 19 s on 16 vCPUs (AMD EPYC).", "RPBE single point on the perfect supercell in our DFT code (192 atoms): 17 s on 16 vCPUs (AMD EPYC).", "r²SCAN stresses of the perfect crystal, for its volume, in our DFT code (3 atoms): 13 s on 8 vCPUs (AMD EPYC)."]}